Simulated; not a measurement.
{"formula": "BaSe", "space_group": "Fm-3m", "property": "the electronic and static permittivities, Born charges and optical vibrations at Γ", "method": {"name": "the dielectric response, starting from the crystal as relaxed in PBE0", "program": "our DFT code", "run_in": "PBE0", "as_run": ["Our DFT code calculated the response to a field and the vibrations at Γ by perturbation theory in PBE0, for the relaxed crystal."], "by_quantity": ["birefringence: PBE0, of the electrons alone, at long wavelengths; in size", "refractive index: PBE0, of the electrons alone, at long wavelengths"], "in_general": "Perturbation theory gives the electronic permittivity and, except in most magnets, the Born charges. Where it can't take the ground state's functional, another stands in. Harmonic vibrations give the ions' part. Against measurements, r²SCAN's electronic permittivity was typically 5% off (HSE06's 2%), at worst 31% high or 66% low, and the top frequency 3%. Across 120 crystals, r²SCAN's static permittivity was typically 4% off below 20, and 21% above. Our DFT code gives the electrons' response and force constants. A repeat uses VASP. Our own scripts take slopes where runs give only forces or Berry phases, impose symmetry and sum rules, find the modes, and apply Gonze and Lee's formulas."}, "notes": ["Our DFT code calculated the response to a field and the vibrations at Γ by perturbation theory in PBE0, for the relaxed crystal."], "structure": {"cell": {"a": 6.636}, "sites": [["Ba", "4a", 0, 0, 0], ["Se", "4b", 0.5, 0.5, 0.5]], "relaxed_in": "PBE0", "starting_structure": "a measured one from the Crystallography Open Database"}, "values": {"electronic_permittivity": 4.62, "static_permittivity": 12.4, "refractive_index": 2.15, "birefringence": 0, "lowest_optical_vibration_at_Γ_in_cm⁻¹": 105, "highest_vibration_at_Γ_without_the_longitudinal_shift_in_cm⁻¹": 105, "highest_vibration_at_Γ_with_the_longitudinal_shift_in_cm⁻¹": 172}, "notes_on_the_results": {"notes": ["Electronic permittivity ε∞, with the ions held: 4.62. Well below the gap and above the vibrations, the mean gives a refractive index of 2.150.", "Born charges in e, as means over directions: Ba +2.52, Se −2.52.", "Static permittivity, with the ions free and the cell held: 12.4. The ions' part comes from the vibration at 105 cm⁻¹, whose kinetic energy is 63% Se and 37% Ba.", "Optical vibrations at Γ, without the longitudinal shift, in cm⁻¹: 105* (×3). Those marked * are infrared-active. With the field that a long polar wave brings, the highest frequency in any direction is 172 cm⁻¹."]}, "run_times": {"this_calculation": ["Our DFT code, PBE0 DFPT Γ-point phonons with their ground state (2 atoms, 6×6×6 k-mesh): 45 s on 16 vCPUs (Intel Xeon).", "Our DFT code, PBE0 single point (2 atoms, 4×4×4 k-mesh): 4 s on 16 vCPUs (Intel Xeon).", "Our DFT code, PBE0 DFPT permittivity and Born charges with their ground state, 2 runs (2 atoms): 10 s (4×4×4 k-mesh) and 25 s (6×6×6 k-mesh) on 16 vCPUs (Intel Xeon).", "Together these used 22 vCPU-minutes."]}}